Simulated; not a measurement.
{"subject": "GaAs with Ge on 3.12% of the As sites (6.9×10²⁰ cm⁻³)", "series": ["Dopants on 3.12% of the As sites of GaAs (6.9×10²⁰ cm⁻³)", "Ge on As in GaAs"], "host": {"name": "GaAs", "space_group": "F-43m", "conventional_vectors_ang": {"a": [5.668, 0.0, 0.0], "b": [0.0, 5.668, 0.0], "c": [0.0, 0.0, 5.668]}, "about": "Its lattice was relaxed beforehand in our DFT code, with r²SCAN.", "conduction_edge_at": "Γ", "valence_edge_at": "Γ"}, "cell": {"about": "One neutral dopant in a periodic cell with the undoped lattice, so the dopants form an ordered array, all of them substitutional, with no pairs, clusters or compensating defects. It doesn't show whether so much can be dissolved, or how much of it would be active in a real sample. In particular, one neutral dopant can't form a negative DX centre by taking another's electron.", "formula": "Ga32As31Ge", "nearest_dopants_apart_ang": 11.3, "vectors_ang": [[11.336, 0.0, 0.0], [0.0, 11.336, 0.0], [0.0, 0.0, 11.336]]}, "structure": {"method": "r²SCAN in VASP 6.6.1 (our patched build), on a k-mesh of 3×3×3, through Γ, with our own optimiser. PBEsol first relaxed 6 starts with no symmetry in a cell of 64 atoms: the dopant on its site, with its neighbours moved out or in, with a bond broken in either of two ways, and shaken. r²SCAN then relaxed the lowest few there, each with the symmetry that it nearly had, and the best once more with no symmetry and a bond stretched. A form with less symmetry is taken only if it's lower by about 0.03 eV. In r²SCAN, a dopant whose valence differs from the replaced atom's began with a moment, and unless one is given lost it, or was lower without it. A hybrid's own relaxation, which wasn't run, might trap a carrier that this leaves free.", "site": "As site, beside 4 Ga", "point_group": "-43m", "keeps_the_site's_symmetry": true, "dopant's_move_ang": 0.0, "bonds_ang": ["Ga 2.410", "Ga 2.410", "Ga 2.410", "Ga 2.410"], "the_replaced_atom's_bonds_ang": ["Ga 2.454", "Ga 2.454", "Ga 2.454", "Ga 2.454"], "atoms_near_the_dopant_ang": ["Ge 0.000 0.000 0.000", "Ga 1.391 -1.392 1.391", "Ga 1.391 1.391 -1.392", "Ga -1.392 -1.392 -1.392", "Ga -1.392 1.391 1.391", "As -0.011 2.836 2.836", "As 0.011 2.836 -2.836", "As 0.011 -2.836 2.836", "As -0.011 -2.836 -2.836", "As 2.836 -0.011 2.836", "As 2.836 0.011 -2.836", "As 2.836 2.836 -0.011", "As 2.836 -2.836 0.011", "As -2.836 0.011 2.836", "As -2.836 -0.011 -2.836", "As -2.836 2.836 0.011", "As -2.836 -2.836 -0.011"]}, "lattice_strain": {"method": "r²SCAN in VASP 6.6.1 (our patched build): the doped cell's stress, less the undoped cell's and corrected for the plane waves' cutoff and the forces left on its atoms, over the host's stiffness. This is the strain that would free the cell, to first order, averaged over the dopant's orientations. It includes the free carriers' own effect. The bands below are at the undoped lattice, and the gap's further change is the undoped host's under this strain, in r²SCAN.", "known_error": "Against measured lattices, for 17 dopants in Si, Ge, diamond, GaAs, GaSb and two oxides, the median error in the strain over the dopants' density was 0.25 Å³, or 9%, with every sign right, which passed our check. In those oxides, Nb's in SrTiO₃ was 1% too large, and Sn's in In₂O₃ 37% too small. It has no layered host.", "mean_linear_strain_percent": 0.023, "linear_strain_over_the_dopants'_density_ang3": 0.34, "gap's_further_change_eV": -0.006}, "bands": {"method": "Each method is a self-consistent run in VASP 6.6.1 (our patched build) on the structure above, with a Gaussian smearing of 0.08 eV and no spin–orbit coupling. Our own script unfolds its orbitals by projecting them on the host's Bloch states. A doped cell's band edge is where most of the weight of the host's edge state has gone, so the dopant's own states may lie in the gap beyond it. Where the dopant splits degenerate states, an edge or valley is the mean of those that fold onto one k-point of the cell. Changes are from the same cell with no dopant, and an edge's own shift is against the mean potential at the cores of the host's atoms beyond the dopant's neighbours. A share on an atom is that of the weight within all the atoms' spheres. Carriers count as free where over half of their orbital (or 35%, if that gives a whole number of them) lies on the host's few states nearest the edge, or nearly all on its nearest dozen, and the edge itself holds some. Two filled orbitals that share one such state evenly count as one. The plane waves reach 430 eV, with the PAW files As_GW, Ga_d_GW and Ge_d_GW. The undoped host's Fermi surface for that many carriers comes from fine k-meshes of its primitive cell, in the same method, at 0 K, and gives the rigid bands' values. The unfolded band's shift and slope at 4 pairs of k-points then give the values with the dopant, and those with the same carriers in a uniform background in its place. Those points lie away from the array's Bragg planes, on HSE06's surface for the nearest of 0.5, 1, 2 or 3 carriers in the cell. An ordered array also slows an orbital just by mixing in the host's states that it folds nearby, as a random alloy wouldn't. So the slope is divided by that which the same mixture of up to 14 of the nearest would have in the rigid bands. The Fermi level and the edges keep the array's repulsion between those states, except among nearly level ones, whose mean is taken. The optical mass is ne²/ε₀ωp², with ωp unscreened, so a measured plasma edge lies lower by about √ε∞. It has no enhancement by phonons. None of these functionals has the carriers' dynamical screening, which narrows a real doped crystal's gap, and only the hybrid has part of their exchange. The absorption edge is the lowest vertical transition that the carriers don't block, whether or not it's allowed, with no excitons or band tails. The band that holds no carriers is taken to shift as its edge does. The array folds host states near the valence edge onto each other, and the dopant's self-consistent potential mixes them. The scattering potential is the root-mean-square matrix element between those that first become nearly level, about 0.27 eV from the edge and 0.55 Å⁻¹ apart, times the cell's volume. Where a second band is nearly level at the same wavevector, the mean includes the element with it too, which may be zero by symmetry. In the Born approximation the rate of scattering between them goes as its square. It isn't a mobility, and says nothing of scattering between other states. It's left out where the dopant mixes them strongly with further levels.", "known_error": "The masses missed our check against measured plasma energies: for 10 pairs of host and dopant, HSE06's median error was 32%, and the meta-GGAs' 19 to 34%. In HSE06, Mo in In₂O₃ got no mass, and counts as a miss. P in Ge was within 1%, Sn in In₂O₃ about 10% too light, C in GaAs 45% too heavy, and Nb in SrTiO₃ 65% too light. Two labs' masses for Al in ZnO themselves differ by a factor of 1.8. The rise of the absorption edge, or of the Fermi level over the valence edge, missed our check: for 10 donors in oxides and GaN, HSE06's was always above the measured one, by a median of 0.24 eV, or 82%, and the meta-GGAs' by 0.23 to 0.29 eV. It had the right order in 39 of the 41 pairs of one lab's samples that differ by over 0.05 eV. The gap's narrowing by carriers missed our check: for Si in β-Ga₂O₃ and Zn in GaAs, HSE06 gave only about 12% of that inferred from measurements, and the meta-GGAs about 5%. In our tests on F in ZnO and Al in Si, a cutoff of 620 eV with finer grids moved the meta-GGAs' change of gap, Fermi level and mass by at most 1%. For Al in 54 atoms of Si, a finer k-mesh moved HSE06's by 3%, 1% and under 1%. The array's shape matters. For 147 dopants in two shapes of cell, scaled to one concentration, r²SCAN's change of gap differed by a median of 0.012 eV (28% of it), and for one in ten by over 0.04 eV, or more than its own size. Between two shapes of cell, for 120 donors and acceptors in r²SCAN, the dopant's effect on the Fermi level differed by a median of 0.006 eV (2% of its depth), and for one in ten by over 0.04 eV (9%). Its effect on the mass differed by under 4% of the mass for nine in ten. ", "HSE06, a screened hybrid": {"k_mesh": "2×2×2, shifted off Γ", "spin": "It was run without spin.", "outcome": "Each dopant gives 1 free hole to the host's valence band, or 6.9×10²⁰ cm⁻³.", "undoped_gap_eV": 1.304, "gap_change_eV": -0.071, "conduction_edge": {"shift_eV": 0.072, "weight_kept_percent": 96, "on_the_dopant_percent": 0.9}, "valence_edge": {"shift_eV": 0.143, "weight_kept_percent": 95, "on_the_dopant_percent": 5.9}, "next_valleys": [{"band": "conduction", "at": "L", "from_the_edge_when_undoped_eV": 0.411, "change_eV": -0.017}], "free_holes": {"with_the_dopant": {"fermi_level_below_the_valence_edge_eV": 0.219, "fermi_level_below_the_conduction_edge_eV": 1.453, "absorption_edge's_rise_eV": 0.331, "optical_mass_in_electron_masses": 0.39, "unscreened_plasma_energy_eV": 1.56}, "undoped_in_a_uniform_background": {"gap_change_eV": -0.017, "fermi_level_below_the_valence_edge_eV": 0.232, "absorption_edge's_rise_eV": 0.397, "optical_mass_in_electron_masses": 0.395, "unscreened_plasma_energy_eV": 1.55}, "undoped_with_rigid_bands": {"fermi_level_below_the_valence_edge_eV": 0.228, "absorption_edge's_rise_eV": 0.41, "optical_mass_in_electron_masses": 0.397, "unscreened_plasma_energy_eV": 1.54, "states_at_the_fermi_level_per_eV_cm3": 4.7e+21}}, "band_at_the_fermi_surface": {"slope_over_the_undoped_band's": 1.02, "at_each_pair_of_k_points": [1.02, 1.02, 1.02, 1.01], "with_only_the_seven_nearest_put_down_to_the_array": 0.99, "with_the_array's_own_slowing": 0.95, "weight_kept_percent": 88, "on_the_dopant_percent": 7.2, "mostly_in_its_shell": "p", "on_the_replaced_atom_when_undoped_percent": 2.3}, "scattering_potential_for_holes_eV_ang3": 81.0}, "r²SCAN, a meta-GGA": {"k_mesh": "6×6×6, shifted off Γ", "spin": "It was run without spin.", "outcome": "Each dopant gives 1 free hole to the host's valence band, or 6.9×10²⁰ cm⁻³.", "gap_change_eV": -0.045, "conduction_edge": {"shift_eV": 0.073, "weight_kept_percent": 96, "on_the_dopant_percent": 0.9}, "valence_edge": {"shift_eV": 0.118, "weight_kept_percent": 95, "on_the_dopant_percent": 5.8}, "next_valleys": [{"band": "conduction", "at": "L", "from_the_edge_when_undoped_eV": 0.409, "change_eV": -0.014}], "free_holes": {"with_the_dopant": {"fermi_level_below_the_valence_edge_eV": 0.213, "fermi_level_below_the_conduction_edge_eV": 1.094, "absorption_edge's_rise_eV": 0.352, "optical_mass_in_electron_masses": 0.398, "unscreened_plasma_energy_eV": 1.54}, "undoped_in_a_uniform_background": {"gap_change_eV": 0.006, "fermi_level_below_the_valence_edge_eV": 0.224, "absorption_edge's_rise_eV": 0.414, "optical_mass_in_electron_masses": 0.404, "unscreened_plasma_energy_eV": 1.53}, "undoped_with_rigid_bands": {"fermi_level_below_the_valence_edge_eV": 0.225, "absorption_edge's_rise_eV": 0.409, "optical_mass_in_electron_masses": 0.402, "unscreened_plasma_energy_eV": 1.53, "states_at_the_fermi_level_per_eV_cm3": 4.7e+21}, "rigid_bands'_change_with_spin_orbit_coupling": {"fermi_level's_depth_eV": 0.097, "optical_mass_percent": 24}}, "band_at_the_fermi_surface": {"slope_over_the_undoped_band's": 1.01, "at_each_pair_of_k_points": [1.02, 1.01, 1.01, 1.01], "with_only_the_seven_nearest_put_down_to_the_array": 0.98, "with_the_array's_own_slowing": 0.94, "weight_kept_percent": 88, "on_the_dopant_percent": 7.1, "mostly_in_its_shell": "p", "on_the_replaced_atom_when_undoped_percent": 2.3}, "scattering_potential_for_holes_eV_ang3": 75.0}, "TASK, a meta-GGA made for band gaps": {"k_mesh": "6×6×6, shifted off Γ", "spin": "It was run without spin.", "outcome": "Each dopant gives 1 free hole to the host's valence band, or 6.9×10²⁰ cm⁻³.", "gap_change_eV": -0.067, "conduction_edge": {"shift_eV": 0.068, "weight_kept_percent": 95, "on_the_dopant_percent": 0.7}, "valence_edge": {"shift_eV": 0.135, "weight_kept_percent": 95, "on_the_dopant_percent": 6.2}, "next_valleys": [{"band": "conduction", "at": "L", "from_the_edge_when_undoped_eV": 0.337, "change_eV": -0.009}], "free_holes": {"with_the_dopant": {"fermi_level_below_the_valence_edge_eV": 0.223, "fermi_level_below_the_conduction_edge_eV": 1.706, "absorption_edge's_rise_eV": 0.33, "optical_mass_in_electron_masses": 0.389, "unscreened_plasma_energy_eV": 1.56}, "undoped_in_a_uniform_background": {"gap_change_eV": 0.009, "fermi_level_below_the_valence_edge_eV": 0.235, "absorption_edge's_rise_eV": 0.418, "optical_mass_in_electron_masses": 0.396, "unscreened_plasma_energy_eV": 1.55}, "undoped_with_rigid_bands": {"fermi_level_below_the_valence_edge_eV": 0.236, "absorption_edge's_rise_eV": 0.41, "optical_mass_in_electron_masses": 0.394, "unscreened_plasma_energy_eV": 1.55, "states_at_the_fermi_level_per_eV_cm3": 4.6e+21}}, "band_at_the_fermi_surface": {"slope_over_the_undoped_band's": 1.01, "at_each_pair_of_k_points": [1.02, 1.01, 1.01, 1.01], "with_only_the_seven_nearest_put_down_to_the_array": 0.98, "with_the_array's_own_slowing": 0.94, "weight_kept_percent": 88, "on_the_dopant_percent": 7.7, "mostly_in_its_shell": "p", "on_the_replaced_atom_when_undoped_percent": 2.3}, "scattering_potential_for_holes_eV_ang3": 84.0}, "LAK, a meta-GGA made for gaps and bonding": {"k_mesh": "6×6×6, shifted off Γ", "spin": "It was run without spin.", "outcome": "Each dopant gives 1 free hole to the host's valence band, or 6.9×10²⁰ cm⁻³.", "gap_change_eV": -0.066, "conduction_edge": {"shift_eV": 0.065, "weight_kept_percent": 94, "on_the_dopant_percent": 0.6}, "valence_edge": {"shift_eV": 0.131, "weight_kept_percent": 94, "on_the_dopant_percent": 6.3}, "next_valleys": [{"band": "conduction", "at": "L", "from_the_edge_when_undoped_eV": 0.269, "change_eV": -0.006}], "free_holes": {"with_the_dopant": {"fermi_level_below_the_valence_edge_eV": 0.207, "fermi_level_below_the_conduction_edge_eV": 1.555, "absorption_edge's_rise_eV": 0.313, "optical_mass_in_electron_masses": 0.416, "unscreened_plasma_energy_eV": 1.51}, "undoped_in_a_uniform_background": {"gap_change_eV": 0.0, "fermi_level_below_the_valence_edge_eV": 0.221, "absorption_edge's_rise_eV": 0.393, "optical_mass_in_electron_masses": 0.421, "unscreened_plasma_energy_eV": 1.5}, "undoped_with_rigid_bands": {"fermi_level_below_the_valence_edge_eV": 0.222, "absorption_edge's_rise_eV": 0.393, "optical_mass_in_electron_masses": 0.419, "unscreened_plasma_energy_eV": 1.5, "states_at_the_fermi_level_per_eV_cm3": 4.9e+21}}, "band_at_the_fermi_surface": {"slope_over_the_undoped_band's": 1.01, "at_each_pair_of_k_points": [1.01, 1.01, 1.01, 1.0], "with_only_the_seven_nearest_put_down_to_the_array": 0.98, "with_the_array's_own_slowing": 0.93, "weight_kept_percent": 86, "on_the_dopant_percent": 7.9, "mostly_in_its_shell": "p", "on_the_replaced_atom_when_undoped_percent": 2.2}, "scattering_potential_for_holes_eV_ang3": 83.0}, "agreement": "The methods agree on the number of free carriers. At the undoped lattice the gap narrows in HSE06, r²SCAN, TASK and LAK. Against the rigid bands', the optical mass changes by no more than 8% in HSE06, r²SCAN, TASK and LAK."}, "run_times": ["PBEsol relaxation of a doped cell in VASP, 6 runs (64 atoms): 201 to 381 s each on 8 vCPUs (AMD EPYC, Intel Xeon).", "r²SCAN relaxation of a doped cell in VASP, 3 runs (64 atoms): 1,723 to 6,807 s each on 32 vCPUs (AMD EPYC, Intel Xeon).", "r²SCAN bands of the doped cell in VASP (64 atoms): 1,446 s on 32 vCPUs (AMD EPYC).", "r²SCAN stress of the doped cell in VASP (64 atoms): 1,469 s on 32 vCPUs (AMD EPYC).", "r²SCAN stress of the undoped cell in VASP (64 atoms): 769 s on 32 vCPUs (AMD EPYC).", "r²SCAN bands of the undoped cell in VASP (64 atoms): 922 s on 32 vCPUs (AMD EPYC).", "r²SCAN bands of the undoped cell with carriers in a uniform background in VASP (64 atoms): 942 s on 32 vCPUs (AMD EPYC).", "TASK bands of the doped cell in VASP (64 atoms): 1,596 s on 32 vCPUs (Intel Xeon).", "TASK bands of the undoped cell in VASP (64 atoms): 847 s on 32 vCPUs (AMD EPYC).", "TASK bands of the undoped cell with carriers in a uniform background in VASP (64 atoms): 1,055 s on 32 vCPUs (AMD EPYC).", "LAK bands of the doped cell in VASP (64 atoms): 1,523 s on 32 vCPUs (AMD EPYC).", "LAK bands of the undoped cell in VASP (64 atoms): 983 s on 32 vCPUs (AMD EPYC).", "LAK bands of the undoped cell with carriers in a uniform background in VASP (64 atoms): 703 s on 32 vCPUs (Intel Xeon).", "HSE06 bands of the doped cell in VASP (64 atoms): 6,678 s on 32 vCPUs (AMD EPYC).", "HSE06 bands of the undoped cell in VASP (64 atoms): 6,472 s on 32 vCPUs (AMD EPYC).", "HSE06 bands of the undoped cell with carriers in a uniform background in VASP (64 atoms): 5,517 s on 32 vCPUs (AMD EPYC)."]}